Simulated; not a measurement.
{"formula": "Pb2RuF8", "space_group": "C2/m", "property": "altermagnetism and spin splitting", "method": {"name": "r²SCAN", "program": "dft", "known_error": "Its classing of a given order agreed with a second analysis for all 137 antiferromagnets in our tests, so it is as sure as the calculated order and structure."}, "notes": ["These values belong to the calculated collinear order, which may well not be the real one, and another order would have others.", "The values leave out spin–orbit coupling.", "The remaining notes are on the crystal's structure and ground state.", "The magnetic orders were compared without spin–orbit coupling, which is strong on Ru, and can change which is lowest.", "r²SCAN can choose the wrong magnetic order, or give one to a crystal that really has none."], "caution": "The crystal's structure or ground state is in some doubt; see the notes after the results.", "structure": {"cell": {"a": 10.457, "b": 7.613, "c": 4.758, "beta": 109.58}, "sites": [["Pb", "4i", 0.3435, 0, 0.6475], ["Ru", "2a", 0, 0, 0], ["F", "4i", 0.1136, 0, 0.7701], ["F", "4i", 0.418, 0, 0.1903], ["F", "8j", 0.1193, 0.1794, 0.2524]], "relaxed_in": "r²SCAN", "starting_structure": "a calculated one from the Alexandria database"}, "values": {"is_altermagnet": false, "largest_spin_moment_within_a_sphere_μB": 1.14}, "ground_state": {"method": "r²SCAN", "program": "dft", "energy_above_hull_meV_per_atom": 0, "magnetic_order": "antiferromagnetic", "kind_of_order_is_decided_in_this_method": false}, "notes_on_the_results": {"notes": ["In the calculated order, spins are opposed in all of the Ru–Ru pairs at 4.76 Å and in half at 6.47 Å. The real crystal's pattern can be another.", "It isn't an altermagnet, since a translation takes one spin's atoms to the other's, which makes the two spins' bands the same at every k-point. None of the orders that were searched is one.", "The remaining notes are on the crystal's structure and ground state.", "The magnetic order is undecided, since the lowest states are too close to rank with confidence.", "The gap depends on the order: in r²SCAN and on the same k-points, another state, with a net moment of 2.0 μB per formula unit, has a gap that is 0.16 eV narrower.", "Without a U, the gap in r²SCAN of a compound with moments on an open d shell can be several times too narrow."]}}